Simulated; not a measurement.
{"formula": "Pr3Rh4Sn13", "space_group": "Pm-3n", "property": "relaxed structure and formation energy", "method": {"name": "r²SCAN", "program": "our DFT code", "known_error": "On compounds of trivalent lanthanides with 4f in the core in our tests, it missed measured volumes by 1.5% and five formation enthalpies by 0.1 eV per atom on average. Its competing phases and elements may have used any of our builds. Put on one zero, their energies agreed within 0.13 meV per atom in nine of ten, but about one magnetic run in fifty ended in another state."}, "notes": ["A learned potential took the relaxation's first steps, and DFT finished it. No distortion of lower symmetry was looked for, except any that an order of spins or orbitals brings, so the crystal may be unstable against one.", "The values with spin–orbit coupling rest on a further run, with no atom moved. All the others leave it out. The coupling's change in the states at the Fermi level is from a coarse mesh of k-points, which in our tests left it up to 0.06 per eV per atom off.", "The hull is built from a list of measured and predicted phases of these elements, in the same method. Most of those were relaxed by a learned potential and then loosely by DFT, which in a few left the potential's cell as it was.", "The states at the Fermi level are averaged over about 0.1 eV.", "A label such as Sn1 counts that element's sites, in the structure's order.", "The formation energy is relative to double hcp Pr, fcc Rh and grey Sn.", "Our list of phases has no other structure of this formula, so none was compared.", "Pr is calculated as trivalent, with its 4f electrons held in the core, so their moment and levels are left out. Its PAW file is pslibrary's, regenerated with an added f projector that was set by agreement with VASP.", "Holding 4f in the core leaves false steps in formation energy from one lanthanide to the next. The energy above the hull mostly cancels these steps. r²SCAN puts grey tin, the reference for Sn, about 0.1 eV per atom too far below white tin, the metal (against the real difference in Mehl et al., arXiv:2010.07168). So a metal's formation energy can be about 0.1 eV too high for each Sn atom, as our fit to measured intermetallics also finds, with a wide scatter. That changes its energy above the hull only where elemental Sn is a competing phase. A frozen 4f shell overstates the lanthanides' contraction.", "Its values with spin–orbit coupling are our DFT code's without it, plus the changes that VASP finds in r²SCAN, since our DFT code can't add it with our PAW files that hold 4f electrons in the core."], "values": {"formation_energy_eV_per_atom": -0.582, "energy_above_hull_meV_per_atom": 0, "band_gap_eV": 0.0, "states_at_fermi_level_per_eV_per_atom": 0.31, "unenhanced_sommerfeld_coefficient_mJ_per_K2_per_mol_of_atoms": 0.73, "density_g_per_cm3": 8.46, "volume_Å3_per_atom": 23.34, "magnetic_order_without_4f_moments": "none", "formation_energy_with_spin_orbit_eV_per_atom": -0.578, "band_gap_with_spin_orbit_eV": 0.0, "states_at_fermi_level_with_spin_orbit_per_eV_per_atom": 0.31, "dimensions_of_bonding": 3, "is_polar": false, "nearest_neighbours_Å": {"Rh–Sn": 2.68, "Sn–Sn": 3.0, "Pr–Sn": 3.43}, "neighbours": {"Pr": "12 Sn (4 at 3.43 and 8 at 3.44 Å) and 4 Rh at 3.46 Å", "Rh": "6 Sn at 2.68 Å and 3 Pr at 3.46 Å", "Sn1": "12 Sn at 3.34 Å [icosahedron]", "Sn2": "2 Rh at 2.68 Å (132° apart), 4 Sn (1 at 3.00, 2 at 3.28 and 1 at 3.34 Å) and 3 Pr (1 at 3.43 and 2 at 3.44 Å)"}, "lowest_mixture_of_other_formulas": [{"formula": "PrRh2Sn4", "space_group": "Pnma", "share_of_atoms": 0.7, "formation_energy_eV_per_atom": -0.656, "structure_is_from": "the Materials Project"}, {"formula": "Pr5Sn13", "space_group": "Immm", "share_of_atoms": 0.18, "formation_energy_eV_per_atom": -0.588, "structure_is_by_analogy": true}, {"formula": "Sn", "share_of_atoms": 0.12}], "energy_above_that_mixture_meV_per_atom": -16}, "measured": ["Measured: volume 22.80 Å³/atom (diffraction)."], "structure": {"cell": {"a": 9.773}, "sites": [["Pr", "6c", 0.25, 0, 0.5], ["Rh", "8e", 0.25, 0.25, 0.25], ["Sn", "2a", 0, 0, 0], ["Sn", "24k", 0, 0.1535, 0.3057]], "relaxed_in": "r²SCAN", "before_relaxation": {"source": "a calculated one from the Materials Project", "space_group": "Pm-3n", "cell": {"a": 9.78}, "sites": [["Pr", "6c", 0.25, 0, 0.5], ["Rh", "8e", 0.25, 0.25, 0.25], ["Sn", "2a", 0, 0, 0], ["Sn", "24k", 0, 0.1537, 0.3062]]}}, "notes_on_the_results": {"notes": ["The relaxed crystal is itself among the listed phases, one from the Materials Project, and the Materials Project or the COD lists a sample in its space group.", "No lower state came from starting with parallel spins."]}, "run_times": {"relaxation_and_ground_state": ["The learned potential PET-OMat, first guess at the structure, which DFT may not use (40 atoms): 12 s on 4 vCPUs (AMD EPYC).", "Our DFT code, r²SCAN single point, 4 runs (40 atoms): from 16 s (54 k-points, light settings) to 21 s (3×3×3 k-mesh, spin-polarised) on 16 vCPUs, summing to 72 s.", "Our DFT code, r²SCAN relaxation, 2 runs (40 atoms): 19 s (5×5×5 k-mesh, 2 steps) and 22 s (54 k-points, 6 steps) on 16 vCPUs (Intel Xeon).", "Our DFT code, r²SCAN single point with band energies, 2 runs (40 atoms, 54 k-points, bands at 19 k-points): 26 to 27 s each on 16 vCPUs (Intel Xeon)."]}}